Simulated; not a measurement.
{"film": "amorphous In–Ga–Zn oxide (In:Ga:Zn = 1:3:2)", "defect": "two H in an oxygen vacancy", "method": "Plane-wave PAW DFT in VASP 6.6.1, with the potentials In_d, Ga_d_GW, Zn, O and H, at 450 eV, in a periodic amorphous cell of about 72 metal atoms, made self-consistent at the one k-point (¼, ¼, ¼). Each run begins with a rough one in PBEsol, which in a charged cell gives a BRMIX warning, as it starts from neutral atoms. Every run is a single point at a structure that r²SCAN relaxed in our DFT code, in a cell that a learned potential had quenched. A defect's structure is a minimum from a search about one site. It needn't be the lowest there, nor its charge the stable one. The cell has one defect for about 100 O, and a uniform background cancels any charge. Its O are matched to the perfect film's by the least movement, which also names any vacant site, and a distance from the defect is from the nearest of that site and its H. r²SCAN and LAK are meta-GGAs, and HSE06 is a screened hybrid. A quadrupole coupling, as NMR sees it, is C_Q = eQV_zz/h, where V_zz is the largest principal value in size of the electric field gradient at the nucleus, with the atoms at rest and no spin. η is that tensor's asymmetry, from 0 to 1, and near 1 the sign of C_Q means little. Q is 2.85783 for ²H, −25.58 for ¹⁷O, 772 for ¹¹⁵In, 107 for ⁷¹Ga and 122 for ⁶⁷Zn, in mb (Pyykkö, Mol. Phys. 116, 1328, 2018), the last good to 8%. The cores are frozen, so their polarisation is left out. The atoms described are any H, any hydroxyl's O, the nearest metal to any H on metal and, where electrons are trapped, the nearby metal or pair of metals whose spheres gain most s electrons in r²SCAN. Beside an H, those must also match the metals that hold the electrons in our DFT code. If that leaves no O or no metal, the most changed one is added, which is that within 4 Å whose 1s level the defect moves most, up or down. In, Ga and Zn count as bonded to O within 2.65, 2.35 and 2.5 Å, and to H within 2.45, 2.2 and 2.25, and H to O within 1.3.", "film's_making": "The film is modelled by 8 cubic, periodic and stoichiometric cells of 168 atoms, with no surface and no hydrogen of their own. A learned potential cooled each from a melt, at 10 K/ps from 1,900 to 700 K, at no pressure. r²SCAN relaxed the cells to zero pressure, though a cube keeps a shear stress of about 1 GPa, and aged them: it put a vacancy (neutral, and +2) or a proton at each O, or a hydride beside each metal atom, relaxed, undid that and relaxed again, and kept any form that was over 0.04 eV lower with no O–O or metal–metal bond. A wider search can still find lower ones. A sputtered or ALD film isn't made so, and its structure may differ.", "known_errors": "Against PySCF's r²SCAN with all electrons in 11 small molecules, the gradients at In, Ga and Zn were on average 10 to 12% too small with the usual potentials, and 2 to 4% with semicore ones, which free the next s and p shells. With either they were about 4% too small at O, and 3% too large at H. In four cells of amorphous InGaZnO₄, semicore potentials raised In's by 10%, Ga's by 9% and Zn's by 4%. No value here is corrected for that. In five defects' cells with the usual potentials, a cutoff of 600 eV or four k-points moved an element's in r²SCAN by under 1% on average. No larger cell was tried, and no second code has repeated a film.", "lab_check": "Against seven measured couplings of Zn, Ga and O in crystalline oxides and hydroxides, r²SCAN's median miss was 20%, which misses our bar of 15%, LAK's 20% and HSE06's 18%. r²SCAN's were 20 to 26% too small at three Ga, 43% at the one Zn, and up to 17% too large at three O. With semicore potentials, which we tried afterwards, its median miss was 18%. We found none at In or H, or in a film.", "series": "Quadrupole couplings: pairs of H in oxygen vacancies in amorphous In–Ga–Zn oxide (In:Ga:Zn = 1:3:2)", "cell": {"name": "cell 1, site 145", "atoms_with_no_defect": "In12 Ga36 Zn24 O96", "side_Å": 12.82, "film's_density_g/cm³": 5.48}, "charge": "0", "hydrogen_is": "two H on metals", "metals_about_the_vacant_site_in_the_perfect_film": "Ga2Zn", "atoms_within_4_Å_of_the_defect_or_described_below,_by_their_numbers_in_this_cell,_xyz_in_Å": "the vacant site: -0.15 -1.30 -0.92; H 167: 0.00 0.00 0.00; H 168: 0.15 -1.86 -1.43; Ga 43: -1.29 -0.64 0.65; Ga 39: 1.38 -1.74 -0.36; Zn 52: -1.28 -2.34 -2.26; O 126: 1.12 -1.60 1.46; O 134: -2.40 -0.19 -0.80; Ga 19: -1.67 1.38 -1.52; O 78: -1.64 -2.47 0.93; In 7: 1.95 1.36 -1.22; O 143: 2.23 -3.38 -0.55; O 121: -0.72 -4.33 -2.22; O 149: 1.51 2.22 0.57; O 79: 0.03 1.67 -2.18; O 86: -1.65 0.19 2.25; O 111: 2.64 -0.57 -0.92; O 136: -1.35 -1.66 -4.04; O 105: -1.72 2.51 -0.03; Zn 56: -0.11 0.08 3.34; O 129: -2.96 -3.16 -1.60; O 160: 1.29 -3.73 -4.13; Ga 13: 0.75 -5.05 -2.94; Zn 58: -2.64 1.89 1.56; In 10: -0.08 -3.19 2.23; O 89: 3.56 -2.33 -2.91; Zn 54: 0.05 -2.63 -5.12; Zn 61: 2.62 1.79 2.04; Ga 17: -3.22 -3.33 0.38; Ga 42: 1.84 -5.07 0.14", "nuclei": [{"nucleus": "²H of atom 167", "is": "an H on metal", "neighbours_(and_how_many_O_each_metal_has)": "Ga at 1.58 Å (3 O); nearest O at 2.44 and 2.53 Å", "C_Q_MHz": {"r²SCAN": 0.071, "LAK": 0.074, "HSE06": 0.072}, "η": {"r²SCAN": 0.19, "LAK": 0.2, "HSE06": 0.19}}, {"nucleus": "²H of atom 168", "is": "an H on metal", "neighbours_(and_how_many_O_each_metal_has)": "Ga at 1.64 Å (3 O), Zn at 1.71 Å (3 O); nearest O at 2.72 and 2.73 Å", "C_Q_MHz": {"r²SCAN": 0.098, "LAK": 0.101, "HSE06": 0.102}, "η": {"r²SCAN": 0.01, "LAK": 0.01, "HSE06": 0.01}}, {"nucleus": "¹⁷O of atom 86", "is": "the most changed O within 4 Å", "neighbours_(and_how_many_O_each_metal_has)": "Ga at 1.83 Å (3 O), Zn at 1.89 Å (4 O), Zn at 2.08 Å (4 O)", "from_the_defect_Å": 2.8, "in_the_perfect_film": "Ga at 1.80 Å (4 O), Zn at 1.86 Å (4 O), Zn at 2.02 Å (4 O)", "moved_from_there_Å": 0.51, "in_the_perfect_film_in_r²SCAN": {"C_Q_MHz": 4.57, "η": 0.74}, "C_Q_MHz": {"r²SCAN": 3.56, "LAK": 3.32, "HSE06": 3.7}, "η": {"r²SCAN": 0.4, "LAK": 0.43, "HSE06": 0.41}}, {"nucleus": "⁷¹Ga of atom 43", "is": "the nearest metal to an H on metal", "neighbours": "O at 1.83, 1.88 and 1.89 Å; H at 1.58 Å; nearest metal Ga at 2.99 Å", "from_the_defect_Å": 1.58, "in_the_perfect_film": "O at 1.80, 1.85, 1.86 and 1.88 Å; nearest metal Zn at 3.00 Å", "moved_from_there_Å": 0.34, "in_the_perfect_film_in_r²SCAN": {"C_Q_MHz": 23.0, "η": 0.72}, "C_Q_MHz": {"r²SCAN": 19.4, "LAK": 19.5, "HSE06": 19.8}, "η": {"r²SCAN": 0.82, "LAK": 0.82, "HSE06": 0.81}}, {"nucleus": "⁷¹Ga of atom 39", "is": "the nearest metal to an H on metal", "neighbours": "O at 1.81, 1.85 and 1.85 Å; H at 1.64 Å; nearest metal Ga at 3.06 Å", "from_the_defect_Å": 1.64, "in_the_perfect_film": "O at 1.80, 1.82, 1.83 and 1.84 Å; nearest metal Ga at 3.04 Å", "moved_from_there_Å": 0.16, "in_the_perfect_film_in_r²SCAN": {"C_Q_MHz": 8.7, "η": 0.82}, "C_Q_MHz": {"r²SCAN": 8.5, "LAK": 8.7, "HSE06": 8.7}, "η": {"r²SCAN": 0.24, "LAK": 0.24, "HSE06": 0.25}}], "other_atoms_within_4_Å": {"columns": "the atom (and its neighbours), its distance from the defect in Å, C_Q in MHz in the perfect film in r²SCAN, the same here in r²SCAN, LAK and HSE06, and η here in r²SCAN", "rows": ["Zn 52 (3 O and 1 H, was 4 O) 1.71 23.3 20.2 20.8 20.8 0.73", "O 126 (In2Ga) 2.44 3.74 4.59 4.31 4.78 0.67", "O 134 (Ga3) 2.51 5.15 3.71 3.50 3.85 0.20", "Ga 19 (4 O) 2.64 26.4 25.5 25.3 26.0 0.13", "O 78 (InGa2) 2.65 5.79 5.35 5.02 5.58 0.64", "In 7 (6 O) 2.68 337 321 319 335 0.63", "O 143 (Ga3) 2.72 5.32 5.59 5.19 5.81 0.09", "O 121 (Ga2Zn) 2.73 4.77 4.68 4.29 4.90 0.67", "O 149 (In2Zn) 2.74 -2.12 -1.90 -1.74 -2.03 0.86", "O 79 (InGa2) 2.75 5.06 5.08 4.82 5.23 0.46", "O 111 (InGaZn) 2.85 3.48 4.08 3.79 4.25 0.61", "O 136 (InZn3) 3.01 2.19 2.28 2.09 2.39 0.42", "O 105 (Ga2Zn) 3.04 5.51 5.66 5.28 5.82 0.53", "Zn 56 (4 O) 3.34 24.6 -24.0 -24.3 -25.2 0.99", "O 129 (Ga3Zn) 3.37 -1.08 -1.09 -1.08 -1.11 0.87", "O 160 (Ga2Zn) 3.48 5.88 5.87 5.40 6.07 0.18", "Ga 13 (4 O) 3.58 16.4 15.5 15.5 16.3 0.38", "Zn 58 (4 O) 3.60 15.2 24.0 24.6 24.5 0.28", "In 10 (5 O) 3.67 218 227 226 239 0.63", "O 89 (Ga3) 3.75 6.46 6.49 6.08 6.67 0.54", "Zn 54 (4 O) 3.77 22.9 22.8 23.2 23.1 0.74", "Zn 61 (4 O) 3.77 16.9 17.1 17.3 17.7 0.91", "Ga 17 (5 O) 3.91 -10.8 9.0 9.0 9.3 0.88", "Ga 42 (4 O) 3.96 19.4 18.1 18.1 18.7 0.43"]}, "run_times": ["r²SCAN ground state, with core levels and field gradients, in VASP, 2 runs (168 to 169 atoms): 764 to 1,212 s each on 16 vCPUs (AMD EPYC, Intel Xeon).", "LAK ground state, with core levels and field gradients, in VASP (169 atoms): 507 s on 16 vCPUs (Intel Xeon).", "HSE06 ground state, with core levels and field gradients, in VASP (169 atoms): 1,978 s on 16 vCPUs (Intel Xeon)."]}